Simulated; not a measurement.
{"formula": "SrCu2O2", "space_group": "I4_1/amd", "property": "point defect", "of": {"defect": "Cu vacancy"}, "method": {"name": "r²SCAN supercell at one k-point, searched from several starting structures in PBEsol, corrected for its size, and set against HSE06's band edges", "program": "VASP 6.6.1, with our DFT code for the band edges and the permittivity, and pydefect 0.10.1 for the correction", "known_error": "This sort of defect wasn't checked systematically, but donors' levels deeper than 0.1 eV were 0.4 eV from measured ones on average, and anion vacancies' 0.6 eV, and localised holes were up to 0.8 eV too deep; formation energies were 0.5 eV off for Schottky and Frenkel pairs, nearly all in halides, and a like calculation of neutral oxygen vacancies was 0.8 eV off."}, "notes": ["Charges from +1 to −1 were calculated, in a supercell of 50 atoms whose images lie 9.8 Å apart. There, at one mean-value k-point, away from Γ, VASP relaxed nine defect structures with PBEsol, and then, with r²SCAN, the best at each charge that the defect held. A relaxation stops, often at its first step in the second functional, once it is predicted to gain under 4 meV more in the first or 8 meV in the second, and that gain is counted. One that runs out of steps may have up to 50 meV left. The size correction (after Kumagai and Oba) uses a static permittivity of 8.8 to 15.9 by axis.", "The remaining notes are on the crystal's structure and ground state.", "r²SCAN binds monovalent Cu in oxides too weakly against divalent Cu and the metal, by about 0.1 eV for each Cu atom in our test against measurement. So it makes Cu₂O unstable against CuO and Cu, though the real one is stable.", "r²SCAN puts Cu's and Ag's filled d levels too high, so such a compound's gap is typically 0.8 to 1.5 eV too narrow, and can close."], "caution": "Some of these results are doubtful; see the notes after them.", "structure": {"origin_choice": 2, "cell": {"a": 5.459, "c": 9.795}, "sites": [["Sr", "4a", 0, 0.75, 0.125], ["Cu", "8d", 0, 0, 0.5], ["O", "8e", 0, 0.25, 0.1251]], "relaxed_in": "r²SCAN", "starting_structure": "a calculated one from the Materials Project"}, "values": {"host_band_gap_eV": 3.19, "stable_charges": [0, -1], "further_charges_may_be_stable": true, "transition_levels": [{"charges": "0/-1", "above_valence_band_eV": 0.48, "below_conduction_band_eV": 2.71, "kind": "hole localised at the defect"}], "formation_energy_with_fermi_level_at_valence_band_top_eV": {"0": 1.53, "-1": 2.01}, "formation_energy_with_fermi_level_in_mid_gap_eV": 0.41, "growth_for_these_energies": {"favours_the_defect": "most", "chemical_potentials_from_elements_at_0_K_eV": {"Cu": 0.0}, "in_equilibrium_with": ["the phases into which the crystal would decompose, in its place", "solid SrCuO₂ from the Materials Project"]}, "unpaired_electrons": {"0": 1, "-1": 0}}, "ground_state": {"method": "r²SCAN", "program": "our DFT code", "energy_above_hull_meV_per_atom": 29, "magnetic_order": "none"}, "notes_on_the_results": {"notes": ["Aligned by the mean electrostatic potential, HSE06's valence-band top lies 0.92 eV below r²SCAN's, and its conduction-band bottom 0.12 eV above r²SCAN's, whose gap is 2.15 eV with the supercell's settings. Unless it is said below, a deep level stays put while those edges move, so its depth changes by that edge's shift.", "At the level (0/−1) the hole is localised on a single Cu (one with 2 O neighbours). Its energy is taken from the orbital that it empties, in the distorted cell with that orbital filled, since r²SCAN would spread it out, and moves with the valence-band top from r²SCAN to HSE06. In our tests holes that spread this far over their neighbours came out 0.2 to 0.3 eV too deep in a cell of the usual size. It isn't known whether the defect can turn positive, since no starting structure put a second hole into the first one's distortion.", "At a charge of −1, its 2 nearest O (at first 1.83 Å away) move about 0.2 Å outwards. At a charge of 0 the defect has the localised hole. 44% of its orbital is on one Cu, with 15% on another Cu and 12% on one O nearby. The first Cu's 2 bonds to O, of 1.81 to 1.85 Å, shorten by 0.03 Å. The angle between those two bonds closes from 179° to 169°.", "These energies put the crystal 29 meV per atom above its competing phases of other formulas, which is within the functional's error, so it is taken as level with them, which narrows the chemical potentials' range or fixes them.", "The following capture's numbers are only for information, and aren't settled, since the carrier is loosely trapped, and in GaN such a one's emission came out 0.8 eV too low. At a charge of 0 the defect can capture an electron from the conduction-band bottom, which frees 2.71 eV. The atoms then move, by 2.3 amu^½ Å in mass-weighted distance, and give 0.37 eV to phonons, so the emission peaks at 2.33 eV. Of that relaxation, 0.21 eV is the correction for the cell's size, mostly for the ions' polarisation beyond it. The motion and its forces are only those within the cell. By the forces that set off that motion, the phonons' mean energy is 43 meV, and so the Huang–Rhys factor is 8.7. That makes the band 0.30 eV wide at half its height in the cold, and 0.36 eV at 300 K. The two states' parabolas cross 3.7 eV up, which is the classical barrier to capture without light. Any error in HSE06's gap passes into these energies.", "Whether the perfect crystal traps a hole as deeply isn't known.", "With the Fermi level at the valence-band top, the formation energy is 2.67 eV at a charge of +1. By these runs that charge is never stable, and in a larger cell the defect may not keep it.", "O₂ is taken as no richer than at 1000 K and 1 bar, and all else is at 0 K. With the Fermi level less than 1.18 eV below the conduction-band bottom its energy is below zero, so it would form until it had pushed the Fermi level back.", "HSE06 often makes so wide a gap too narrow, by a few tenths of an eV or, in the widest, by over 2 eV, so levels may lie further from one edge or both than is given, and one just inside the true gap may be missed. The edges' error also passes into the formation energies of charged states, and of those with a shallow or localised carrier."]}, "run_times": {"this_property": ["Our DFT code, r²SCAN single point (10 atoms, 75 k-points): 5 s on 4 vCPUs (Intel Xeon Platinum 8488C).", "Our DFT code, HSE06 single point (10 atoms, 75 k-points): 12 s on 16 vCPUs (AMD EPYC).", "Our DFT code, r²SCAN single point with band energies (10 atoms, 147 k-points, bands at 4 k-points): 7 s on 4 vCPUs (AMD EPYC).", "Our DFT code, r²SCAN DFPT Γ-point phonons, permittivity and Born charges with their ground state (10 atoms, 5×5×5 k-mesh, further k-points of its own for the field's response): 24 s on 16 vCPUs (AMD EPYC).", "pydefect, finite-size charge corrections, 11 runs: 2 to 3 s each on 4 vCPUs, summing to 25 s.", "Its runs, timed or not, include those on the perfect crystal, and any on an element, but not those behind its hull of competing phases."]}}